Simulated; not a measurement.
{"formula": "K3V5O14", "space_group": "P31m", "property": "effective masses", "method": {"name": "r²SCAN without spin–orbit coupling or phonons, as the bare bands' conductivity masses, averaged over each edge's carriers at 300 K", "program": "The DFT code and BoltzTraP2 26.3.1", "known_error": "We have no test on bands as narrow as its holes', whose masses depend strongly on the functional, and whose real carriers often hop as small polarons, while in our tests the electrons' masses of 12 semiconductors were 8% off HSE06's."}, "notes": ["A carrier's mass is the harmonic mean over directions.", "The distance to the next band is the least at one k-point, among the states within 0.1 eV of the edge.", "Values are capped at 50 mₑ. A heavier mass is only rough, and the interpolation's noise can make it far too light.", "The remaining notes are on the crystal's structure and ground state.", "In our tests on thirteen oxides of pentavalent V, the gap in r²SCAN was from 13% narrower than the measured one to 30% wider, and more often wider."], "structure": {"cell": {"a": 8.645, "c": 5.063}, "sites": [["K", "3c", 0.3909, 0, 0], ["V", "2b", "1/3", "2/3", 0.4677], ["V", "3c", 0.7712, 0, 0.4791], ["O", "2b", "1/3", "2/3", 0.7893], ["O", "3c", 0.1685, 0, 0.4097], ["O", "3c", 0.7512, 0, 0.7929], ["O", "6d", 0.1684, 0.7071, 0.3498]], "relaxed_in": "r²SCAN", "starting_structure": "a measured one from the Crystallography Open Database"}, "values": {"electron_mass_mₑ": 2.1, "electron_masses_by_direction_mₑ": {"in the ab plane": 1.4, "along c": "over 50"}, "electron_density_of_states_mass_mₑ": 5.8, "effective_density_of_conduction_states_at_300_K_per_cm3": 3.5e+20, "conduction_bottom_at": "Γ", "distance_to_the_next_conduction_band_eV": 0.0, "hole_mass_mₑ": 4.3, "hole_masses_by_direction_mₑ": {"in the ab plane": 2.9, "along c": "over 50"}, "hole_density_of_states_mass_mₑ": 11, "effective_density_of_valence_states_at_300_K_per_cm3": 9.2e+20, "valence_top_at": "L", "distance_to_the_next_valence_band_eV": 0.01}, "ground_state": {"method": "r²SCAN", "program": "dft", "energy_above_hull_meV_per_atom": 0, "magnetic_order": "none"}, "notes_on_the_results": {"notes": ["Electrons, whose edge lies at Γ: 1.40 mₑ in the ab plane and 91 along c, with a harmonic mean of 2.09. Their density-of-states mass, with all bands and valleys, is 5.76 mₑ. Two bands meet at the edge.", "Holes, whose edge lies at L: 2.90 mₑ in the ab plane and 110 along c, with a harmonic mean of 4.30. Their density-of-states mass, with all bands and valleys, is 11.0 mₑ. At the edge's own wavevector, the next band lies 0.25 eV lower. Among the states within 0.1 eV of the edge, that vertical distance falls to about 0.01 eV."]}, "run_times": {"this_property": ["r²SCAN single point with band energies, 5 runs (22 atoms, 45 k-points): from 9 s (bands at 31 k-points) to 48 s (bands at 320 k-points) on 16 vCPUs (AMD EPYC), summing to 2.7 min.", "BoltzTraP2, band interpolation and Boltzmann transport (22 atoms, 7 bands, 429 irreducible k-points): 5 s on 4 vCPUs (AMD EPYC).", "Together these used 43 vCPU-minutes."]}}